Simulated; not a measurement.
{"formula": "Ag2HgSnS4", "space_group": "Pmn2_1", "property": "second-order optical susceptibility", "method": {"name": "r²SCAN perturbation theory to third order, for the electrons at low frequency with the ions held, on the structure from r²SCAN+rVV10", "program": "The DFT code, with our own scripts for the figures over directions", "known_error": "The error of these figures isn't known, since our tests against measurement counted no such run."}, "notes": ["The response has local fields but no excitons, and keeps r²SCAN's own gap, which is about 0.4 eV on its k-mesh, though a mesh can miss the band edges.", "Where a cation has a lone pair, as Pb, Bi and Sn can, r²SCAN can greatly overstate the polar distortion, as it did in PbTiO₃ and Sn₂P₂S₆.", "The values leave out spin–orbit coupling.", "The remaining notes are on the crystal's structure and ground state.", "r²SCAN+rVV10 puts Cu's and Ag's filled d levels too high, so such a compound's gap is typically 0.6 to 1.1 eV too narrow, and can close."], "caution": "Some of these results are doubtful; see the notes after them.", "values": {"powder_d_pm_per_V": null, "largest_d_with_pump_and_harmonic_polarised_alike_pm_per_V": null}, "structure": {"cell": {"a": 8.003, "b": 7.174, "c": 6.772}, "sites": [["Ag", "4b", 0.2545, 0.1692, 0], ["Hg", "2a", 0, 0.647, 0.0154], ["Sn", "2a", 0, 0.3323, 0.5142], ["S", "2a", 0, 0.3208, 0.158], ["S", "2a", 0, 0.6474, 0.6361], ["S", "4b", 0.243, 0.1636, 0.6296]], "relaxed_in": "r²SCAN+rVV10", "starting_structure": "a calculated one from the Materials Project"}, "ground_state": {"method": "r²SCAN+rVV10", "program": "dft", "energy_above_hull_meV_per_atom": 17, "magnetic_order": "none"}, "notes_on_the_results": {"notes": ["This run failed a check, so its figures are only in these notes, as calculated, and aren't given as values. In r²SCAN+rVV10 the least direct gap is only 0.35 eV, under our limit of 0.7 eV, below which a response of third order depends strongly on the gap, and may not be converged.", "d = χ⁽²⁾/2 in pm/V, with x, y and z along a, b and c: d₃₃ = −92.4, d₃₂ = +26.0, d₃₁ = −15.6, and symmetry gives the rest.", "Kurtz and Perry's root mean square over orientations, as for a powder, is 42.0 pm/V. With the pump and its harmonic polarised alike, d reaches 92.4 pm/V, along c.", "The electrons' refractive index at low frequency is 2.821 for light polarised along a, 2.793 along b and 2.871 along c. Miller's ratio, the powder's d over the cube of the mean susceptibility of 7.00, is 0.122 pm/V. The run bounds its own numerical error at 0.07 pm/V in an entry of d."]}, "run_times": {"this_property": ["r²SCAN DFPT Raman tensors and χ⁽²⁾ with their ground state (16 atoms, 48 k-points, 392-point k-mesh for the density and further k-points of its own for the field's response): 42 min on 16 vCPUs (Intel Xeon)."]}}